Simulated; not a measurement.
{"material": "amorphous SiO₂/largely crystalline HfO₂ with an oxide layer of 75% Dy and 25% Tl", "family": "dipole layers between amorphous silica and largely crystalline hafnia", "design": {"dopant": "Tl", "codopant": "Dy", "share": 75}, "added_cations_1e14_per_cm2": {"Dy": 5.44, "Tl": 1.81}, "method": "Learned potentials made this structure. NEP89 quenched the two films, and PET-MAD relaxed them, and then, with every mass set to 25 u, melted the middle of the stack at 5000 K, held it at 3200 K for 4.5 ps, cooled it to 1400 K in 9 ps and then to 100 K, and relaxed it. r²SCAN in our DFT code at 500 eV (PAW, Γ point, dipole correction) then relaxed it for up to 12 steps, towards 0.12 eV/Å. Atoms tagged 0 stayed where the potentials put them, and those tagged 2 moved as one body. The undoped stacks' and crystalline oxides' values were calculated beforehand in our DFT code, with the same PAW files. A threshold shift is the vacuum step of a blank, which is the same stack with a layer of HfO₂, less this stack's. The learned potential is poor for open 4f shells, so it melted Y in place of Dy, and only the DFT relaxation tells the two apart. There Dy is trivalent, with its 4f electrons held in the core, so their levels are left out of the gap.", "check_against_measurements": "This method missed its check: for six elements, differences between mean shifts were 0.32 V off, where 0.25 was allowed and predicting no change gives 0.44. That supports a large change's direction, and not its size. The other quantities are unchecked. Measured with Dy alone, in other stacks: about −0.25 V from a 1 nm cap, of which an unknown share reached the interface (Van Elshocht et al., Journal of Vacuum Science and Technology B 27, 209, 2009). No measured shift was compared for Tl.", "limits": "There is no silicon channel, gate metal or fixed charge, and the layer was put at the interface by hand. The potentials have no explicit long-range electrostatics. PET-MAD's energies favour large dipoles more than r²SCAN's do, so it probably exaggerates differences between layers. The slab's free faces can set its gap. The melt's height is fixed by an assumed volume for each oxide, which the added thickness mostly repeats.", "note": "This is one small glass. Its step scatters from glass to glass by 0.6 to 1.2 V, depending on the layer, so only the mean of many is a prediction. A state's shares are as our DFT code divides it among the atoms, and another division would give other shares.", "caution": "Some of these results are doubtful; see the notes after them.", "zero_of_the_shifts": "The blank only adds HfO₂ to HfO₂, which should shift nothing, yet its vacuum step lies 0.26 ± 0.05 V from that of the stack with no layer, for an unknown cause. So the zero of these shifts is unsure by about that much, and those from the blank were mostly more negative than the measured ones.", "threshold_shift_of_all_cells_V": {"mean": -0.504, "standard_error": 0.078, "cells": 124, "mean_from_the_stack_with_no_layer": -0.222}, "r2SCAN": {"vacuum_step_hafnia_less_silica_eV": -1.097, "slab_gap_eV": 4.17, "highest_filled_state_shares": {"O": 0.65, "Si": 0.01, "Hf": 0.02, "Dy": 0.02, "Tl": 0.31}, "lowest_empty_state_shares": {"O": 0.38, "Si": 0.02, "Hf": 0.04, "Dy": 0.02, "Tl": 0.54}, "threshold_shift_V": 0.09, "largest_force_left_eV_per_angstrom": 0.363, "dopants": {"Dy": {"effective_coordination_number": 5.14, "oxygen_bond_angstrom": 2.242, "share_of_its_oxygens_on_Si": 0.5, "share_of_its_oxygens_on_Hf": 0.54}, "Tl": {"effective_coordination_number": 3.92, "oxygen_bond_angstrom": 2.725, "share_of_its_oxygens_on_Si": 0.6, "share_of_its_oxygens_on_Hf": 0.6}}, "Si_O_Si_bridges": 42, "oxygens_on_one_Si": 12, "O_O_bonds": 0}, "structure_from_the_learned_potentials": {"cell_angstrom": [10.5, 10.5, 29.0], "elements": "O Si O Si O O O O O O Si O Si O O O O Si O Si O O O Si O O Si O O O O Si Si Si O O Si O Si O O O O O O O Si Si Si O Si O Si Si O Si O O O O Si O Si Si O O O O O O Si O O Hf O O Hf Hf Hf Hf O Hf O O Hf O Hf Hf Hf Hf O Hf O O O Hf O O Hf Hf O O O O O O O O O O O Hf Hf O O O O O Hf O Hf Hf O Hf Hf O O O Hf O O O O O O O Hf O O O O O O O O Dy Dy O Dy Dy Tl Dy O O O O O Dy O Tl O O", "tags": "011100111010010010100100011001100000111000110001110100000111101111111011211212222112122221111221122112222122121211212221211211122221121111121211111111111111111111", "positions_angstrom": [[3.092, 1.121, 7.678], [8.145, 8.162, 10.625], [5.414, 6.041, 9.641], [7.805, 1.937, 12.178], [2.183, 6.984, 5.887], [3.866, 6.94, 7.928], [2.06, 2.057, 9.863], [9.59, 8.174, 9.86], [3.942, 2.562, 11.943], [9.058, 6.115, 8.596], [1.671, 9.718, 11.059], [5.565, 9.463, 7.52], [1.804, 0.98, 8.644], [0.414, 6.136, 10.642], [3.583, 2.873, 5.864], [0.832, 9.074, 6.526], [1.777, 1.635, 16.159], [8.568, 6.41, 7.086], [1.731, 10.038, 9.468], [7.041, 9.083, 8.082], [3.903, 4.361, 8.161], [7.868, 1.856, 10.571], [1.005, 6.893, 8.199], [4.42, 4.039, 6.647], [9.868, 6.897, 6.197], [8.312, 3.319, 12.876], [4.915, 2.347, 13.227], [9.535, 0.22, 5.518], [8.294, 2.97, 8.147], [1.707, 4.235, 15.965], [6.305, 1.618, 12.778], [8.001, 0.454, 6.05], [0.483, 0.132, 6.252], [3.167, 1.306, 6.073], [6.786, 10.088, 5.312], [8.024, 4.979, 6.463], [1.884, 6.554, 11.299], [4.195, 1.666, 14.484], [5.35, 5.391, 13.802], [7.524, 7.674, 7.328], [7.779, 2.079, 5.872], [0.487, 0.898, 7.699], [7.072, 8.918, 9.68], [7.654, 8.294, 16.184], [7.997, 10.326, 7.58], [5.934, 3.531, 6.854], [3.774, 6.914, 6.283], [8.292, 3.245, 9.767], [2.45, 1.968, 11.482], [7.574, 6.702, 11.037], [7.532, 3.424, 6.796], [5.488, 5.482, 12.16], [3.947, 5.738, 9.034], [5.308, 9.598, 5.923], [4.627, 8.132, 5.572], [0.841, 7.464, 6.675], [4.285, 0.281, 5.506], [7.074, 4.232, 10.267], [5.53, 3.718, 14.051], [8.316, 8.936, 12.028], [0.727, 2.886, 16.116], [4.343, 5.45, 5.819], [10.308, 6.817, 9.306], [6.401, 5.582, 10.813], [9.683, 3.74, 10.343], [1.647, 5.916, 12.749], [2.926, 5.828, 10.287], [2.127, 8.166, 11.31], [6.618, 6.299, 14.31], [1.712, 0.873, 5.441], [9.475, 9.876, 12.741], [2.604, 0.341, 11.79], [3.929, 2.977, 21.681], [6.802, 8.221, 18.29], [7.325, 4.636, 16.208], [9.13, 8.223, 23.635], [8.158, 6.385, 15.7], [10.426, 2.972, 23.264], [2.515, 8.225, 22.163], [5.178, 2.973, 23.265], [6.65, 9.973, 21.873], [6.843, 1.18, 18.199], [5.623, 9.914, 17.919], [9.179, 6.472, 21.678], [9.522, 9.987, 19.62], [9.129, 1.225, 23.635], [10.426, 6.472, 23.263], [10.428, 9.972, 23.264], [7.763, 1.222, 22.16], [1.571, 8.161, 18.143], [2.817, 8.252, 19.966], [4.224, 2.954, 19.593], [8.018, 2.941, 18.131], [9.178, 9.971, 21.678], [3.88, 8.225, 23.639], [6.822, 4.703, 18.256], [7.561, 1.057, 16.17], [3.88, 4.729, 23.639], [2.514, 4.726, 22.164], [4.237, 6.485, 19.546], [5.353, 8.233, 19.792], [1.07, 4.723, 23.686], [3.88, 1.226, 23.638], [9.13, 4.724, 23.636], [1.401, 6.474, 21.875], [10.483, 4.678, 19.789], [9.18, 2.973, 21.677], [6.323, 8.222, 23.683], [0.109, 1.263, 19.718], [6.652, 2.972, 21.875], [2.903, 2.888, 18.078], [5.178, 9.972, 23.265], [1.604, 1.146, 18.292], [8.042, 8.139, 19.961], [6.322, 1.222, 23.686], [8.2, 6.388, 17.9], [1.401, 2.973, 21.876], [1.401, 9.975, 21.875], [7.764, 4.722, 22.16], [8.042, 1.218, 20.009], [2.513, 1.224, 22.164], [9.477, 6.483, 19.525], [0.096, 8.269, 19.712], [7.763, 8.223, 22.16], [4.221, 9.942, 19.544], [2.875, 4.723, 20.075], [5.345, 1.25, 19.658], [3.929, 9.974, 21.68], [5.177, 6.472, 23.264], [6.65, 6.472, 21.873], [3.93, 6.476, 21.68], [7.997, 4.762, 19.98], [8.14, 9.971, 18.178], [1.072, 8.223, 23.688], [1.332, 2.751, 12.307], [2.799, 1.187, 20.01], [9.396, 2.967, 19.581], [9.845, 5.991, 14.802], [10.011, 2.834, 15.108], [1.072, 1.222, 23.688], [0.248, 10.049, 17.792], [6.322, 4.722, 23.686], [5.697, 6.491, 17.982], [2.846, 10.006, 18.013], [5.335, 4.644, 19.668], [3.827, 3.132, 16.023], [9.116, 9.981, 16.149], [8.745, 0.82, 12.882], [10.349, 4.227, 12.284], [1.585, 6.302, 14.963], [3.61, 9.59, 15.614], [1.576, 4.791, 18.346], [1.704, 8.106, 16.104], [0.312, 6.54, 17.926], [0.206, 9.931, 11.71], [3.955, 5.68, 14.548], [5.481, 2.956, 17.603], [7.86, 2.89, 15.106], [2.93, 6.539, 18.035], [6.17, 8.747, 13.666], [9.776, 9.354, 14.2], [0.244, 2.892, 17.722]]}, "structure_after_r2SCAN": {"cell_angstrom": [10.5, 10.5, 29.0], "elements": "O Si O Si O O O O O O Si O Si O O O O Si O Si O O O Si O O Si O O O O Si Si Si O O Si O Si O O O O O O O Si Si Si O Si O Si Si O Si O O O O Si O Si Si O O O O O O Si O O Hf O O Hf Hf Hf Hf O Hf O O Hf O Hf Hf Hf Hf O Hf O O O Hf O O Hf Hf O O O O O O O O O O O Hf Hf O O O O O Hf O Hf Hf O Hf Hf O O O Hf O O O O O O O Hf O O O O O O O O Dy Dy O Dy Dy Tl Dy O O O O O Dy O Tl O O", "tags": "011100111010010010100100011001100000111000110001110100000111101111111011211212222112122221111221122112222122121211212221211211122221121111121211111111111111111111", "positions_angstrom": [[3.092, 1.121, 7.678], [8.137, 8.097, 10.607], [5.458, 5.933, 9.574], [8.011, 1.737, 12.054], [2.183, 6.984, 5.887], [3.866, 6.94, 7.928], [2.015, 2.047, 9.857], [9.575, 8.155, 9.82], [4.078, 2.386, 11.75], [9.058, 6.115, 8.596], [1.66, 9.723, 10.946], [5.565, 9.463, 7.52], [1.804, 0.98, 8.644], [0.439, 6.191, 10.695], [3.583, 2.873, 5.864], [0.832, 9.074, 6.526], [2.099, 0.644, 15.85], [8.568, 6.41, 7.086], [1.847, 10.003, 9.374], [7.041, 9.083, 8.082], [3.903, 4.361, 8.161], [8.258, 1.747, 10.471], [1.005, 6.893, 8.199], [4.42, 4.039, 6.647], [9.868, 6.897, 6.197], [8.54, 3.048, 12.85], [5.157, 2.074, 12.916], [9.535, 0.22, 5.518], [8.294, 2.97, 8.147], [2.339, 3.387, 15.688], [6.456, 1.318, 12.33], [8.001, 0.454, 6.05], [0.483, 0.132, 6.252], [3.167, 1.306, 6.073], [6.786, 10.088, 5.312], [8.024, 4.979, 6.463], [1.935, 6.583, 11.298], [4.549, 1.362, 14.229], [5.632, 5.04, 13.658], [7.524, 7.674, 7.328], [7.779, 2.079, 5.872], [0.487, 0.898, 7.699], [7.07, 8.9, 9.684], [8.372, 7.563, 15.934], [7.997, 10.326, 7.58], [5.934, 3.531, 6.854], [3.774, 6.914, 6.283], [8.417, 3.228, 9.752], [2.509, 1.95, 11.437], [7.603, 6.61, 10.949], [7.532, 3.424, 6.796], [5.508, 5.396, 12.075], [3.947, 5.738, 9.034], [5.308, 9.598, 5.923], [4.627, 8.132, 5.572], [0.841, 7.464, 6.675], [4.285, 0.281, 5.506], [7.122, 4.077, 10.328], [5.856, 3.382, 13.69], [8.379, 8.789, 12.044], [1.337, 2.073, 15.846], [4.343, 5.45, 5.819], [10.314, 6.796, 9.317], [6.445, 5.48, 10.746], [9.758, 3.857, 10.287], [1.9, 5.87, 12.718], [2.942, 5.865, 10.263], [2.114, 8.2, 11.308], [6.935, 5.836, 14.187], [1.712, 0.873, 5.441], [9.611, 9.723, 12.578], [2.544, 0.322, 11.765], [4.686, 2.154, 21.333], [7.518, 7.41, 18.014], [7.727, 3.878, 15.863], [9.887, 7.401, 23.288], [8.559, 5.627, 15.366], [11.184, 2.149, 22.916], [3.272, 7.402, 21.815], [5.936, 2.15, 22.917], [7.407, 9.15, 21.525], [7.554, 0.354, 17.915], [6.347, 9.099, 17.578], [9.936, 5.649, 21.33], [10.273, 9.174, 19.312], [9.887, 0.403, 23.287], [11.184, 5.649, 22.915], [11.185, 9.149, 22.916], [8.521, 0.4, 21.812], [2.267, 7.378, 17.812], [3.553, 7.416, 19.623], [4.927, 2.137, 19.218], [8.752, 2.121, 17.668], [9.936, 9.149, 21.33], [4.638, 7.403, 23.291], [7.502, 3.885, 17.949], [8.182, 0.11, 15.866], [4.637, 3.906, 23.292], [3.271, 3.903, 21.816], [4.927, 5.684, 19.188], [6.07, 7.428, 19.469], [1.828, 3.9, 23.338], [4.637, 0.403, 23.29], [9.887, 3.902, 23.288], [2.159, 5.652, 21.527], [11.201, 3.879, 19.483], [9.938, 2.15, 21.329], [7.08, 7.399, 23.336], [0.845, 0.46, 19.416], [7.409, 2.149, 21.527], [3.613, 2.069, 17.66], [5.935, 9.149, 22.917], [2.319, 0.322, 17.964], [8.784, 7.296, 19.635], [7.08, 0.4, 23.338], [8.87, 5.563, 17.545], [2.158, 2.15, 21.528], [2.158, 9.152, 21.528], [8.522, 3.9, 21.812], [8.777, 0.455, 19.659], [3.271, 0.401, 21.816], [10.191, 5.649, 19.156], [0.827, 7.412, 19.363], [8.521, 7.4, 21.812], [4.922, 9.131, 19.182], [3.608, 3.901, 19.712], [6.066, 0.428, 19.327], [4.686, 9.151, 21.332], [5.935, 5.649, 22.916], [7.408, 5.65, 21.525], [4.687, 5.653, 21.332], [8.73, 3.904, 19.62], [8.855, 9.166, 17.917], [1.829, 7.4, 23.34], [1.526, 2.826, 12.326], [3.547, 0.4, 19.66], [10.11, 2.16, 19.216], [10.203, 5.238, 14.38], [10.579, 2.17, 14.905], [1.829, 0.399, 23.34], [0.954, 9.229, 17.565], [7.08, 3.899, 23.338], [6.385, 5.692, 17.652], [3.526, 9.179, 17.696], [6.045, 3.852, 19.355], [4.617, 2.901, 15.738], [9.906, 9.143, 15.91], [8.819, 0.607, 12.947], [10.45, 4.228, 12.273], [2.019, 5.579, 14.876], [2.976, 9.359, 14.289], [2.266, 3.961, 18.036], [2.023, 7.479, 15.788], [1.006, 5.693, 17.524], [0.141, 10.026, 11.384], [4.318, 5.088, 14.617], [6.189, 2.195, 17.342], [8.523, 2.064, 14.995], [3.611, 5.729, 17.643], [6.517, 8.909, 14.732], [10.362, 9.11, 13.835], [0.935, 2.123, 17.471]]}, "notes_on_the_results": {"known_limit": "Where our DFT code holds a lanthanide's 4f shell in the core, it uses pslibrary's PAW files with an added f projector. That projector was set by agreement with VASP, so a repeat in VASP isn't wholly independent. "}, "run_times": ["melt and quench of 2 cells with the learned potential PET-MAD, 64 runs (162 atoms): 2,609 to 7,715 s each on 4 vCPUs (AMD EPYC, Intel Xeon).", "r²SCAN relaxation in our DFT code, 124 runs (162 atoms): 99 to 851 s each on 16 vCPUs (AMD EPYC, Intel Xeon).", "HSE06 single point in our DFT code, 4 runs (162 atoms): 441 to 795 s each on 16 vCPUs (AMD EPYC, Intel Xeon)."]}